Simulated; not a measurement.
{"formula": "Pd8Pt2Ag", "space_group": "C2/m", "property": "relaxed structure and formation energy", "method": {"name": "r²SCAN", "program": "dft", "known_error": "On alloys and other crystals with few anions or none in our tests, it missed measured formation enthalpies by 0.05 eV per atom and volumes by 1.5% on average. Its competing phases and elements may have used any of our builds. Put on one zero, their energies agreed within 0.13 meV per atom in nine of ten, but about one magnetic run in fifty ended in another state."}, "notes": ["A learned potential took the relaxation's first steps, and DFT finished it. No distortion of lower symmetry was looked for, except any that an order of spins or orbitals brings, so the crystal may be unstable against one.", "The values with spin–orbit coupling rest on a further run, with no atom moved and the spins started along c. All the others leave it out.", "The hull is built from a list of measured and predicted phases of these elements, in the same method. Most of those were relaxed by a learned potential and then loosely by DFT, which in a few left the potential's cell as it was.", "In our tests the cohesive energies of 22 transition metals missed by 0.4 eV per atom on average, and a compound carries its elements' errors in proportion.", "The states at the Fermi level are averaged over about 0.1 eV.", "A label such as Pd1 counts that element's sites, in the structure's order.", "The formation energy is relative to fcc Pd (ferromagnetic in r²SCAN, unlike the real metal; the moments lower that metal by about 10 meV per Pd atom), fcc Pt and fcc Ag.", "Our list of phases has no other structure of this formula, so none was compared.", "The magnetic orders were compared without spin–orbit coupling, which is strong on Pt, and can change which is lowest."], "caution": "Some of these results are doubtful; see the notes after them.", "structure": {"cell": {"a": 14.201, "b": 3.933, "c": 6.186, "beta": 104.85}, "sites": [["Pd", "4i", 0.0916, 0, 0.4565], ["Pd", "4i", 0.183, 0, 0.9107], ["Pd", "4i", 0.3628, 0, 0.815], ["Pd", "4i", 0.4537, 0, 0.2752], ["Pt", "4i", 0.2733, 0, 0.365], ["Ag", "2a", 0, 0, 0]], "relaxed_in": "r²SCAN", "before_relaxation": {"source": "a calculated one from the Alexandria database", "space_group": "C2/m", "cell": {"a": 14.274, "b": 3.976, "c": 6.276, "beta": 105.53}, "sites": [["Pd", "4i", 0.0917, 0, 0.4563], ["Pd", "4i", 0.1831, 0, 0.9099], ["Pd", "4i", 0.3624, 0, 0.8156], ["Pd", "4i", 0.4541, 0, 0.275], ["Pt", "4i", 0.2737, 0, 0.3655], ["Ag", "2a", 0, 0, 0]]}}, "values": {"formation_energy_eV_per_atom": -0.018, "energy_above_hull_meV_per_atom": 17, "cohesive_energy_eV_per_atom": 4.29, "band_gap_eV": 0.0, "states_at_fermi_level_per_eV_per_atom": 1.3, "unenhanced_sommerfeld_coefficient_mJ_per_K2_per_mol_of_atoms": 3.07, "density_g_per_cm3": 13.42, "volume_Å3_per_atom": 15.18, "magnetic_order": "ferromagnetic", "kind_of_order_is_decided_in_this_method": false, "net_moment_μB_per_formula_unit": 3.21, "formation_energy_with_spin_orbit_eV_per_atom": -0.023, "band_gap_with_spin_orbit_eV": 0.0, "states_at_fermi_level_with_spin_orbit_per_eV_per_atom": 1.43, "dimensions_of_bonding": 3, "is_polar": false, "nearest_neighbours_Å": {"Pd–Pd": 2.75, "Pd–Pt": 2.75, "Pd–Ag": 2.79}, "neighbours": {"Pd1": "8 Pd at 2.75 to 2.80 Å, 3 Pt (2 at 2.77 and 1 at 2.78 Å) and 1 Ag at 2.79 Å [cuboctahedron]", "Pd2": "8 Pd (3 at 2.76, 3 at 2.78 and 2 at 2.80 Å), 3 Pt (1 at 2.77 and 2 at 2.78 Å) and 1 Ag at 2.79 Å [cuboctahedron]", "Pd3": "3 Pt (1 at 2.75 and 2 at 2.78 Å), 7 Pd at 2.76 to 2.81 Å and 2 Ag at 2.80 Å [cuboctahedron]", "Pd4": "9 Pd (3 at 2.75, 5 at 2.80 and 1 at 2.81 Å), 1 Pt at 2.76 Å and 2 Ag at 2.79 Å [cuboctahedron]", "Pt": "10 Pd at 2.75 to 2.78 Å and 2 Pt at 2.77 Å [cuboctahedron]", "Ag": "12 Pd (8 at 2.79 and 4 at 2.80 Å) [cuboctahedron]"}, "shortest_distances_of_other_pairs_Å": {"Ag–Ag": 3.93, "Pt–Ag": 3.96}, "lowest_mixture_of_other_formulas": [{"formula": "Pd6PtAg", "space_group": "Fm-3m", "share_of_atoms": 0.545, "formation_energy_eV_per_atom": -0.036, "structure_is_by_analogy": true}, {"formula": "Pd3Pt", "space_group": "Cmmm", "share_of_atoms": 0.364, "formation_energy_eV_per_atom": -0.026, "structure_is_by_analogy": true}, {"formula": "Pd2PtAg", "space_group": "Cmmm", "share_of_atoms": 0.091, "formation_energy_eV_per_atom": -0.066, "structure_is_from": "OQMD"}], "energy_above_that_mixture_meV_per_atom": 17}, "notes_on_the_results": {"notes": ["The magnetic order is undecided, since the lowest states are too close to rank with confidence. DFT often gives a metal weak moments that the real one lacks, so this one's may not be real.", "Spin–orbit coupling takes its largest spin moment from 0.38 to 0.25 μB."]}, "run_times": {"relaxation_and_ground_state": ["The learned potential PET-MAD, first guess at the structure, which DFT may not use (11 atoms): 12 s on 4 vCPUs (AMD EPYC).", "r²SCAN single point, 2 runs (11 atoms): 15 s (280 k-points, light settings) and 16 s (72 k-points, spin-polarised) on 4 vCPUs (AMD EPYC).", "r²SCAN single point, 45 runs: from 8 s (11 atoms, 280 k-points, spin-polarised, light settings) to 54 s (22 atoms, 160 k-points, spin-polarised, light settings) on 16 vCPUs (AMD EPYC), summing to 14 min.", "r²SCAN relaxation, 2 runs (11 atoms, 225 k-points): 13 s (6 steps) and 25 s (spin-polarised, 5 steps) on 16 vCPUs (AMD EPYC).", "r²SCAN single point, 13 runs (spin-polarised, light settings): from 66 s to 2.3 min (both of those: 22 atoms, 160 k-points) on 16 vCPUs (AMD EPYC), summing to 20 min.", "r²SCAN single point with band energies (11 atoms, 600 k-points, bands at 383 k-points, spin-polarised): 40 s on 16 vCPUs (AMD EPYC).", "r²SCAN single point with density of states (11 atoms, 135 k-points, 1,080-point k-mesh for the density of states, spin-polarised): 19 s on 16 vCPUs (AMD EPYC).", "r²SCAN+SOC single point with density of states (11 atoms, 135 k-points, 1,080-point k-mesh for the density of states): 89 s on 16 vCPUs (AMD EPYC).", "Together these used 9.9 vCPU-hours."]}}